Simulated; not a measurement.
{"reaction": "[WO₃(OH)]⁻ + C₉H₇NO ⇌ [WO₂(C₉H₆NO)(OH)₂]⁻", "what": "Exchange of hydroxide, oxide or water for C₉H₇NO, to give W(VI) with 1 × 8-hydroxyquinolinate, at a net charge of −1", "ligand": {"name": "8-hydroxyquinolinate", "as_a_neutral_molecule": "C₉H₇NO", "SMILES_without_its_movable_protons,_and_with_its_donors_numbered": "[O-:1]c1cccc2ccc[n:2]c12"}, "about": "An equilibrium in water at 25 °C and infinite dilution, of the sort that decides what wet etches, cleans and polishes dissolve and keep in solution. A complex here has one central atom, and is given in its lowest form found, with whatever number of bound waters that has. Ions and ligands are crossed to fill series, so many of these species would really precipitate, polymerise or react further, or form too slowly to be seen, and none of that is considered.", "series": ["Exchange of hydroxide, oxide or water for C₉H₇NO, to give M(VI) with 1 × 8-hydroxyquinolinate, at a net charge of −1", "Exchange of hydroxide, oxide or water for L, with a charge of 0, to give W(VI) with 1 × L, at a net charge of −1", "Exchange of hydroxide, oxide or water for C₉H₇NO, to give W(VI) with n × 8-hydroxyquinolinate, at a net charge of −1", "Exchange of hydroxide, oxide or water for C₉H₇NO, to give W(VI) with 1 × 8-hydroxyquinolinate, at a net charge of q"], "method": {"solvent": "There are two models of the water, both inside a continuum. The fuller one gives each solute 12 explicit outer waters, beyond any that are bound to its centre. The other has no outer waters. The continuum has no hydrogen bonds, and hydrates small or highly charged ions too weakly, so without outer waters a reaction that neutralises charge is often too favourable by many powers of ten.", "structures": "The learned potential OrbMol-v2, with a cheap continuum and corrections from DFT, searched the number of bound waters, the donors, the protons' places, the shape and the conformation. The lowest forms were then relaxed in B3LYP-D4 by PySCF, in C-PCM water with SMD's radii, with def2-SVP on H to F, def2-TZVP on heavier atoms (less the main groups' f functions), and diffuse functions on N, chalcogens and halogens. They were ranked by their free energy in ωB97M-V, the main method, less 8 kJ/mol for each bound water, which is our estimate of its gain from outer waters. The lowest was given outer waters, as were any close second and any likely form with one or two more bound waters, which may last only among outer ones. The lowest of those was then taken, by that method and the potential's vibrations, or by DFT's own where those were in doubt. It's used in every method. The model with no outer waters uses the form from which that cluster was begun, which needn't be its own lowest. Except under its clusters, a species is described below as it is with no outer waters.", "outer_waters": "The learned potential searched about 250 arrangements of the outer waters on that form, and B3LYP-D4 relaxed the whole of the likeliest cluster in which the solute keeps its protons and ligands. Its vibrations are from one-sided differences of DFT's forces, less the potential's estimate of their anharmonic error. A solute X has the chemical potential of X(H₂O)₁₂, less that of (H₂O)₁₂ at a twelfth of the liquid's concentration. One minimum so stands for the liquid's many arrangements. Bound waters may come off as it relaxes, which leaves more than 12 outer ones, and those further ones are subtracted at water's own chemical potential. The solute's conformation isn't searched again among the waters, so it may keep an inner hydrogen bond that they would really open. A free ligand, or an ion with only water's ligands, usually has the mean of two or three independent searches. Any CCSD(T) value with outer waters is ωB97M-V's, plus what CCSD(T) changes in the reaction without them, in which each proton is for this counted as H₃O⁺ less H₂O. There is none if a species has another form among the waters.", "free_energies": "All methods share the terms for nuclear motion: a rigid rotor with B3LYP-D4's unscaled harmonic vibrations, from differences of its forces, with Grimme's free-rotor entropy for modes under about 100 cm⁻¹. Small imaginary wavenumbers, which waters' nearly free turns often give, count as real. The terms include the spin's multiplicity and the symmetry number, which for a complex and its clusters is that of its donors on the nearest ideal polyhedron, halved if it's chiral and its ligand isn't. A linear complex has the whole molecule's, if that is larger. Other forms, conformers and orbital degeneracy aren't counted. Solutes are at 1 mol/L, and water is the pure liquid.", "stand_ins": "So it searched again, with a closed-shell element standing in for the centre, for the forms and outer waters of [WO₃(OH)]⁻, and for the forms and outer waters of [WO₂(C₉H₆NO)(OH)₂]⁻. DFT relaxed both results with the real element, and the second was taken if it was clearly lower or a new form.", "energies": "Final energies are single points by PySCF, in the def2-TZVPD basis with density fitting, in SMD's continuum of water at 25 °C, with SMD18's radii for Br and I and at least 2 Å for each metal. Elements past Kr have def2's scalar-relativistic core potentials, and there is no other relativity, no spin–orbit coupling and no counterpoise correction. The second continuum is C-PCM, with 1.2 times the van der Waals radii (1.32 Å for H, and at least 2.4 Å for metals) and no surface tensions. The values in a vacuum are on the same structures. There most ions with two or more negative charges don't bind their last electrons, which only the basis holds in.", "water": "With outer waters, a water molecule's chemical potential is the step from (H₂O)₁₂ to (H₂O)₁₃, by the means of about 16 searches of each. Without them, it's that of one molecule in the continuum, at 55.34 mol/L.", "properties": "Charges, spins and Wiberg's bond orders are of ωB97M-V's orbitals in SMD, in intrinsic atomic orbitals that are built on the free atoms' Hartree–Fock orbitals. The frontier levels are that calculation's too, where the lowest empty one is often a diffuse state, and the dipole is about the centre of mass.", "tests": "Of 464 species that were searched again with twice the starts, 13 came out over 14 kJ/mol lower with outer waters, which is 2.5 powers of ten in a constant, and 13 as much higher. The largest fall was 25 kJ/mol. Of 925 searches of outer waters on ions that had several, 1 ended over 25 kJ/mol above their middle one, or the lower of two. Such a stray is left out, but wouldn't be noticed in a complex with a ligand, which nearly always has only one. In 189 reactions with no outer waters, ωB97M-V/def2-QZVPPD was 2.9 kJ/mol from the main method on average (4.2% of their free energies' mean size). In 189 reactions with no outer waters, ωB97M-V by Psi4 was 0.9 kJ/mol from the main method on average (1.3% of their free energies' mean size).", "runs": "The runs below include those on rival forms, whose warnings needn't apply to the forms that are used."}, "results": [{"model": "with 12 outer waters", "equation": "[WO₃(OH)]⁻ + C₉H₇NO ⇌ [WO₂(C₉H₆NO)(OH)₂]⁻", "known_error": "We found too few measured constants of this sort to check it. As a rough guide, this is the check of our binding constants. Against 553 binding constants that were measured, or follow from measured constants, ωB97M-V's values with 12 outer waters were 2.5 powers of ten off on average (50% of their mean size), with a mean error of +1.8.", "scatter": "Independent searches of one solute's outer waters scatter by about 6 kJ/mol, which here is a standard deviation of about 1.4 in the value.", "log₁₀ K of exchange": {"ωB97M-V": 9.1, "PBE0-D3(BJ)": 6.1, "r²SCAN-D4": 8.4}, "agreement": "The 3 methods agree in sign, and span 3.0, or 33% of ωB97M-V's value. They share the structures and the model of the water, whose errors aren't in that spread."}, {"model": "with no outer waters", "equation": "[WO₃(OH)]⁻ + C₉H₇NO ⇌ [WO₂(C₉H₆NO)(OH)₂]⁻", "known_error": "We found too few measured constants of this sort to check it. As a rough guide, this is the check of our binding constants. Against 553 binding constants that were measured, or follow from measured constants, ωB97M-V's values with no outer waters were 9.3 powers of ten off on average (185% of their mean size), with a mean error of +9.3.", "log₁₀ K of exchange": {"ωB97M-V": 3.1, "PBE0-D3(BJ)": 2.2, "r²SCAN-D4": 3.9, "LC-ωPBE-D3(BJ)": 3.9}, "agreement": "The 4 methods agree in sign, and span 1.7, or 55% of ωB97M-V's value. They share the structures and the model of the water, whose errors aren't in that spread.", "in_another_continuum": {"ωB97M-V in C-PCM": 6.0}}], "free_energy's_parts_kJ_per_mol": {"ωB97M-V energy in a vacuum": -95.3, "ωB97M-V SMD solvation": 24.2, "B3LYP-D4 nuclear motion, with spin and symmetry": 53.4, "total with no outer waters": -17.6, "ωB97M-V change to the model with outer waters": -34.2, "total with 12 outer waters": -51.8}, "species": [{"species": "[WO₃(OH)]⁻", "spin": "singlet", "coordination_number": 4, "shape": "tetrahedral", "bonds_to_the_centre": [{"donor": "O", "B3LYP-D4_lengths_Å": [1.763, 1.764, 1.764], "ωB97M-V_bond_orders": [1.48, 1.46, 1.46]}, {"donor": "OH", "B3LYP-D4_lengths_Å": [1.92], "ωB97M-V_bond_orders": [0.77]}], "ωB97M-V_charges_e": {"W": 2.06, "O, on average": -0.88, "OH": -0.44}, "most_positive_proton": {"on": "O", "ωB97M-V_charge_e": 0.421, "B3LYP-D4_bond_length_Å": 0.972}, "ωB97M-V_levels_eV": {"highest filled": -10.281, "lowest empty": 0.87}, "ωB97M-V_dipole_D": 5.67, "ωB97M-V_SMD_solvation_energy_kJ_per_mol": -296.2, "B3LYP-D4_zero_point_energy_kJ_per_mol": 54.7, "symmetry_number": 3, "searched": {"relaxations by the learned potential": 528, "constitutions ranked by DFT": 26, "forms that DFT began to relax": 17}, "other_forms": [{"form": "[WO₂(OH)₃]⁻", "spin": "singlet", "shape": "trigonal bipyramidal", "donors": {"O": 2, "OH": 3}, "free_energy_above_it_with_no_outer_waters_kJ_per_mol": {"ωB97M-V": 18.7, "PBE0-D3(BJ)": 23.8, "r²SCAN-D4": 16.5, "LC-ωPBE-D3(BJ)": 19.2}}, {"form": "[WO₂(OH)₃(H₂O)]⁻", "spin": "singlet", "shape": "octahedral", "donors": {"O": 2, "OH": 3, "H₂O": 1}, "free_energy_above_it_with_no_outer_waters_kJ_per_mol": {"ωB97M-V": 30.1, "PBE0-D3(BJ)": 40.4, "r²SCAN-D4": 26.9, "LC-ωPBE-D3(BJ)": 34.2}}], "forms_compared_with_outer_waters": {"about": "Each is from its own search, and as DFT left it. Their free energies are by ωB97M-V and the learned potential's vibrations, and are unsure by about 10 kJ/mol. ", "forms": [{"form": "[WO₃(OH)]⁻", "spin": "singlet", "shape": "tetrahedral", "donors": {"O": 3, "OH": 1}, "free_energy_kJ_per_mol": 0}, {"form": "[WO₂(OH)₃(H₂O)]⁻", "spin": "singlet", "shape": "octahedral", "donors": {"O": 2, "OH": 3, "H₂O": 1}, "free_energy_kJ_per_mol": 12}]}, "its_clusters_with_outer_waters": [{"hydrogen_bonds_given_to_the_outer_waters": 1, "hydrogen_bonds_taken_from_them": 6, "ωB97M-V_charge_on_them_e": -0.22, "B3LYP-D4_bonds_to_the_centre_Å": {"O": [1.767, 1.769, 1.77], "OH": [1.892]}, "ωB97M-V_chemical_potential_less_that_with_no_outer_waters_kJ_per_mol": 5.7}, {"hydrogen_bonds_given_to_the_outer_waters": 1, "hydrogen_bonds_taken_from_them": 7, "ωB97M-V_charge_on_them_e": -0.25, "B3LYP-D4_bonds_to_the_centre_Å": {"O": [1.768, 1.771, 1.773], "OH": [1.878]}, "ωB97M-V_chemical_potential_less_that_with_no_outer_waters_kJ_per_mol": -3.4}]}, {"species": "C₉H₇NO", "spin": "singlet", "the_ligands'_movable_protons_are_on": {"phenolic O": 1}, "most_positive_proton": {"on": "O", "ωB97M-V_charge_e": 0.407, "B3LYP-D4_bond_length_Å": 0.98}, "ωB97M-V_most_negative_donor's_charge_e": -0.56, "ωB97M-V_levels_eV": {"highest filled": -8.234, "lowest empty": 0.318}, "ωB97M-V_dipole_D": 4.21, "ωB97M-V_SMD_solvation_energy_kJ_per_mol": -22.0, "B3LYP-D4_zero_point_energy_kJ_per_mol": 367.7, "symmetry_number": 1, "searched": {"relaxations by the learned potential": 132, "constitutions ranked by DFT": 2, "forms that DFT began to relax": 4}, "its_clusters_with_outer_waters": [{"hydrogen_bonds_given_to_the_outer_waters": 1, "hydrogen_bonds_taken_from_them": 3, "ωB97M-V_charge_on_them_e": -0.1, "ωB97M-V_chemical_potential_less_that_with_no_outer_waters_kJ_per_mol": 27.9}, {"hydrogen_bonds_given_to_the_outer_waters": 1, "hydrogen_bonds_taken_from_them": 4, "ωB97M-V_charge_on_them_e": -0.1, "ωB97M-V_chemical_potential_less_that_with_no_outer_waters_kJ_per_mol": 25.1}, {"hydrogen_bonds_given_to_the_outer_waters": 1, "hydrogen_bonds_taken_from_them": 3, "ωB97M-V_charge_on_them_e": -0.1, "ωB97M-V_chemical_potential_less_that_with_no_outer_waters_kJ_per_mol": 20.0}]}, {"species": "[WO₂(C₉H₆NO)(OH)₂]⁻", "spin": "singlet", "coordination_number": 6, "shape": "distorted octahedral", "opposite_each_other": ["O and phenolic O of C₉H₆NO", "O and ring N of C₉H₆NO", "OH and OH"], "bonds_to_the_centre": [{"donor": "phenolic O of C₉H₆NO", "B3LYP-D4_lengths_Å": [2.111], "ωB97M-V_bond_orders": [0.42]}, {"donor": "ring N of C₉H₆NO", "B3LYP-D4_lengths_Å": [2.396], "ωB97M-V_bond_orders": [0.23]}, {"donor": "O", "B3LYP-D4_lengths_Å": [1.752, 1.757], "ωB97M-V_bond_orders": [1.59, 1.55]}, {"donor": "OH", "B3LYP-D4_lengths_Å": [1.977, 1.977], "ωB97M-V_bond_orders": [0.69, 0.69]}], "ωB97M-V_charges_e": {"W": 2.03, "C₉H₆NO": -0.49, "O, on average": -0.78, "OH, on average": -0.49}, "most_positive_proton": {"on": "O", "ωB97M-V_charge_e": 0.396, "B3LYP-D4_bond_length_Å": 0.969}, "ωB97M-V_levels_eV": {"highest filled": -7.933, "lowest empty": 0.12}, "ωB97M-V_dipole_D": 15.27, "ωB97M-V_SMD_solvation_energy_kJ_per_mol": -294.0, "B3LYP-D4_zero_point_energy_kJ_per_mol": 426.7, "symmetry_number": 1, "searched": {"relaxations by the learned potential": 352, "constitutions ranked by DFT": 51, "forms that DFT began to relax": 18}, "other_forms": [{"form": "[WO₃(C₉H₆NO)]⁻", "spin": "singlet", "shape": "trigonal bipyramidal", "donors": {"phenolic O of C₉H₆NO": 1, "ring N of C₉H₆NO": 1, "O": 3}, "free_energy_above_it_with_no_outer_waters_kJ_per_mol": {"ωB97M-V": 8.3, "PBE0-D3(BJ)": 1.7, "r²SCAN-D4": 9.2, "LC-ωPBE-D3(BJ)": 7.5}}], "B3LYP-D4_harmonic_wavenumbers_cm⁻¹": "57 80 124 138 166 196 209 211 224 224 260 272 282 316 329 341 391 465 485 502 519 532 564 578 615 629 662 737 750 758 776 812 817 851 866 914 923 925 980 1012 1028 1058 1075 1120 1142 1180 1245 1252 1312 1365 1409 1442 1445 1500 1542 1630 1638 1661 3181 3193 3196 3202 3202 3218 3804 3805", "B3LYP-D4_atoms_Å": "W 0.000 0.000 0.000; O -0.935 -1.015 1.598; C -0.536 -2.207 2.022; C -1.118 -2.895 3.081; C -0.625 -4.165 3.465; C 0.438 -4.766 2.814; C 1.059 -4.095 1.727; C 2.154 -4.606 0.980; C 2.680 -3.866 -0.059; C 2.121 -2.604 -0.365; N 1.102 -2.104 0.314; C 0.566 -2.817 1.340; H -1.959 -2.445 3.613; H -1.104 -4.680 4.302; H 0.809 -5.747 3.119; H 2.568 -5.584 1.239; H 3.520 -4.235 -0.650; H 2.518 -1.995 -1.181; O -1.041 1.412 0.089; O 1.296 0.503 1.405; O -1.167 -1.158 -1.097; O 1.131 0.294 -1.306; H 0.995 0.371 2.316; H -1.888 -1.596 -0.622", "its_clusters_with_outer_waters": [{"hydrogen_bonds_given_to_the_outer_waters": 2, "hydrogen_bonds_taken_from_them": 7, "ωB97M-V_charge_on_them_e": -0.29, "B3LYP-D4_bonds_to_the_centre_Å": {"phenolic O of C₉H₆NO": [2.12], "ring N of C₉H₆NO": [2.352], "O": [1.763, 1.767], "OH": [1.949, 1.958]}, "ωB97M-V_chemical_potential_less_that_with_no_outer_waters_kJ_per_mol": -8.7}], "the_first_cluster's_B3LYP-D4_atoms_Å": "W 0.000 0.000 0.000; O -0.522 -1.002 1.793; C 0.103 -2.109 2.179; C -0.156 -2.779 3.368; C 0.555 -3.960 3.689; C 1.516 -4.488 2.846; C 1.808 -3.829 1.622; C 2.764 -4.276 0.672; C 2.960 -3.560 -0.492; C 2.212 -2.382 -0.718; N 1.320 -1.940 0.153; C 1.100 -2.637 1.302; H -0.912 -2.385 4.051; H 0.329 -4.465 4.632; H 2.055 -5.402 3.102; H 3.333 -5.187 0.872; H 3.685 -3.881 -1.241; H 2.349 -1.795 -1.626; O -1.200 1.280 0.209; O 1.407 0.721 1.140; O -1.209 -1.307 -0.815; O 0.870 0.360 -1.491; H 1.289 0.735 2.126; H -2.135 -1.391 -0.467; O 4.053 0.470 0.375; H 3.967 0.499 -0.600; H 3.121 0.545 0.687; O -1.412 1.597 4.551; H -1.842 0.820 4.940; H -1.973 1.827 3.775; O -2.932 1.019 -3.785; H -2.019 0.634 -3.847; H -3.500 0.386 -4.250; O -0.397 -0.021 -3.957; H 0.075 0.250 -3.140; H -0.510 -0.990 -3.823; O -2.845 2.085 2.245; H -2.225 1.853 1.515; H -3.642 2.444 1.790; O -4.992 2.829 0.633; H -4.996 3.761 0.365; H -4.581 2.346 -0.125; O -3.812 -1.304 -0.010; H -3.906 -0.417 -0.428; H -3.678 -1.110 0.949; O -3.130 -0.699 2.601; H -2.179 -0.853 2.390; H -3.198 0.280 2.567; O -3.617 1.254 -1.132; H -2.732 1.312 -0.704; H -3.423 1.186 -2.100; O 3.442 0.608 -2.407; H 2.495 0.494 -2.155; H 3.675 -0.213 -2.865; O -0.632 -2.656 -3.062; H -1.413 -3.166 -3.324; H -0.876 -2.235 -2.195; O 1.125 0.834 3.831; H 1.712 1.505 4.209; H 0.211 1.121 4.081"}], "run_times": ["a search by a learned potential (OrbMol-v2, with a cheap continuum), with single points by B3LYP-D4 in C-PCM water in PySCF, 3 runs (3 to 18 atoms): 18 to 167 s each on 8 vCPUs (AMD EPYC, Intel Xeon).", "relaxation of the likeliest forms by B3LYP-D4 in C-PCM water, in PySCF, 2 runs (3 to 9 atoms): 17 to 151 s each on 4 vCPUs (AMD EPYC).", "a search by a learned potential (OrbMol-v2, with a cheap continuum), with single points and forces by B3LYP-D4 in C-PCM water in PySCF, 2 runs (15 to 30 atoms): 215 to 1,719 s each on 8 vCPUs (AMD EPYC, Intel Xeon).", "relaxation of the likeliest forms by B3LYP-D4 in C-PCM water, in PySCF, 6 runs (12 to 24 atoms): 138 to 823 s each on 8 vCPUs (AMD EPYC, Intel Xeon).", "a search by a learned potential (OrbMol-v2, with a cheap continuum and a closed-shell stand-in for the centre), with single points by B3LYP-D4 in C-PCM water in PySCF (15 atoms): 76 s on 8 vCPUs (AMD EPYC).", "a search by a learned potential (OrbMol-v2, with a cheap continuum and a closed-shell stand-in for the centre), with single points and forces by B3LYP-D4 in C-PCM water in PySCF, 2 runs (15 to 30 atoms): 191 to 1,955 s each on 8 vCPUs (AMD EPYC).", "vibrations by B3LYP-D4 in C-PCM water, in PySCF, 4 runs (3 to 12 atoms): 5 to 345 s each on 4 vCPUs (AMD EPYC).", "def2-TZVPD single points in PySCF, in four functionals in SMD water, and in ωB97M-V also in C-PCM and a vacuum, 7 runs (3 to 18 atoms): 11 to 536 s each on 4 vCPUs (AMD EPYC).", "a search for forms with more bound waters by a learned potential (OrbMol-v2, with a cheap continuum), with single points by B3LYP-D4 in C-PCM water in PySCF, 2 runs (15 to 27 atoms): 35 to 124 s each on 8 vCPUs (AMD EPYC).", "a search of outer waters by a learned potential (OrbMol-v2, with a cheap continuum), 8 runs (42 to 60 atoms): 516 to 2,095 s each on 32 vCPUs (AMD EPYC, Intel Xeon).", "relaxation with outer waters by B3LYP-D4 in C-PCM water, in PySCF, 11 runs (42 to 54 atoms): 523 to 1,141 s each on 16 vCPUs (AMD EPYC, Intel Xeon).", "a search of outer waters by a learned potential (OrbMol-v2, with a cheap continuum), with a closed-shell stand-in for the centre, 5 runs (42 to 60 atoms): 504 to 1,826 s each on 32 vCPUs (AMD EPYC, Intel Xeon).", "def2-TZVPD single points in PySCF, in three functionals in SMD water, 4 runs (42 to 48 atoms): 573 to 1,186 s each on 16 vCPUs (AMD EPYC, Intel Xeon).", "vibrations with outer waters by B3LYP-D4 in C-PCM water, in PySCF, 11 runs (42 to 60 atoms): 1,415 to 3,152 s each on 32 vCPUs (AMD EPYC, Intel Xeon).", "vibrations by B3LYP-D4 in C-PCM water, in PySCF, 3 runs (18 to 24 atoms): 266 to 1,213 s each on 16 vCPUs (AMD EPYC).", "def2-TZVPD single points in PySCF, in three functionals in SMD water, 4 runs (54 to 60 atoms): 693 to 1,769 s each on 32 vCPUs (AMD EPYC, Intel Xeon).", "def2-TZVPD single points in PySCF, in four functionals in SMD water, and in ωB97M-V also in C-PCM and a vacuum, 4 runs (21 to 24 atoms): 592 to 1,669 s each on 8 vCPUs (AMD EPYC, Intel Xeon).", "relaxation with outer waters by B3LYP-D4 in C-PCM water, in PySCF, 2 runs (60 atoms): 1,195 to 1,592 s each on 32 vCPUs (AMD EPYC, Intel Xeon)."]}